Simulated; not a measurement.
{"formula": "BN", "space_group": "P6_3mc", "property": "point defect", "of": {"defect": "S on N's site"}, "method": {"name": "HSE06 supercell at one k-point, with the atoms held where r²SCAN left them after a search in PBEsol, and corrected for its size", "program": "VASP 6.6.1, with our DFT code for the band gap and the permittivities, and pydefect 0.10.1 for the correction"}, "notes": ["Charges from +1 to −3 were calculated, in a supercell of 128 atoms whose images lie 9.8 Å apart. There, at one mean-value k-point, away from Γ, VASP relaxed 20 defect structures with PBEsol, and then, with r²SCAN, the best at each charge that the defect held. A relaxation stops, often at its first step in the second functional, once it is predicted to gain under 4 meV more in the first or 8 meV in the second, and that gain is counted. One that runs out of steps may have up to 50 meV left. The size correction (after Kumagai and Oba) uses a static permittivity of 6.7 to 7.2 by axis.", "Only the nearest neighbours are listed, so longer bonds may be left out.", "The remaining notes are on the crystal's structure and ground state.", "The gap in r²SCAN is typically 20 to 30% too narrow, by our tests."], "caution": "Some of these results are doubtful; see the notes after them.", "values": {"host_band_gap_eV": 6.53, "stable_charges": null, "transition_levels": [{"charges": "+1/-1", "above_valence_band_eV": null, "below_conduction_band_eV": null}]}, "structure": {"cell": {"a": 2.544, "c": 4.208}, "sites": [["B", "2b", "1/3", "2/3", 0], ["N", "2b", "1/3", "2/3", 0.3746]], "relaxed_in": "r²SCAN", "starting_structure": "a calculated one from the Materials Project"}, "ground_state": {"method": "r²SCAN", "program": "our DFT code", "energy_above_hull_meV_per_atom": 78, "magnetic_order": "none"}, "notes_on_the_results": {"notes": ["VASP then ran HSE06 on four of the defect's structures and on the perfect cell, with the atoms held. Those are the states that were stable in r²SCAN or might become so, and the hybrid hasn't tested any other charge. The valence-band top is the perfect cell's highest level, moved by r²SCAN's step from its k-point to the true top, and the gap of 6.5 eV is HSE06's by our DFT code.", "As the Fermi level rises through the gap, the defect's charge seems to go from +1 to −1. (+1/−1) isn't settled: at a charge of 0, the study in r²SCAN, with self-interaction taken out, traps its electron, and the hybrid binds it less than that study does, and by under 0.6 eV if at all, on a structure from that study. Whatever that state's energy, the charges +1 and −1 cross 5.75 eV above the valence-band top and 0.78 eV below the conduction-band bottom, so the donor level is at least that deep. The charge of −1 may not be stable at all, since the state at a charge of 0 may lie lower.", "Counting from the valence-band top, the study from r²SCAN's energies, in the same gap, has (+1/0) at 5.73 eV; (0/−1) at 5.87 eV. That study's energy at a charge of 0 isn't plain r²SCAN's, whose self-interaction tends to spread a carrier. The trapped electron's energy is taken from its orbital, as calculated in the same structure without that carrier. Not all of that study's levels are settled.", "At a charge of +1, it has 4 B at 1.79 Å, where N had 4 B at 1.56 Å. At a charge of −1, it has 4 B at 1.75 to 2.13 Å, where N had 4 B at 1.56 Å.", "With self-interaction taken out, the study in r²SCAN traps an electron 0.80 eV from the conduction-band bottom, at a charge of 0. Methods can differ by half an eV or more on such a carrier, even on one structure.", "These further numbers aren't settled. A state at a charge of 0 isn't counted, since a carrier is bound less than in r²SCAN with its self-interaction taken out. If it is counted, then by HSE06's own states, at +1, 0 and −1, the metastable (+1/0) lies 0.47 eV below the conduction-band bottom.", "HSE06 often makes so wide a gap too narrow, by a few tenths of an eV or, in the widest, by over 2 eV, so levels may lie further from one edge or both than is given, and one just inside the true gap may be missed.", "The remaining notes are on the crystal's structure and ground state.", "The crystal lies 78 meV per atom above another structure of this formula, a measured one (COD 9008997) in space group P6_3/mmc, whose strongest bonds, judged by their lengths, form layers."], "on_the_method": {"known_error": "Twenty donors' levels were 0.13 eV from measured ones on average, but the eight deeper than 0.1 eV were 0.3 off and the worst 1.2."}}, "run_times": {"this_property": ["Our DFT code, r²SCAN single point (4 atoms, 486 k-points): 4 s on 4 vCPUs (AMD EPYC).", "Our DFT code, HSE06 single point with band energies, 2 runs (4 atoms, 320 k-points, bands at 1 k-point): 5 to 6 s each on 16 vCPUs (AMD EPYC).", "Our DFT code, r²SCAN single point with band energies (4 atoms, 1,008 k-points, bands at 4 k-points): 5 s on 4 vCPUs (AMD EPYC).", "Our DFT code, r²SCAN DFPT Γ-point phonons, permittivity and Born charges with their ground state (4 atoms, 486 k-points, further k-points of its own for the field's response): 9 s on 4 vCPUs (AMD EPYC).", "pydefect, finite-size charge corrections, 26 runs: 2 to 3 s each on 4 vCPUs (AMD EPYC), summing to 61 s.", "Its runs, timed or not, include those on the perfect crystal, and the semilocal search for the defect's structures."]}}